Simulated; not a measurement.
{"material": "amorphous Si₀.₉Ga₀.₁O₁.₄₂N₀.₃₅ on Si", "family": "amorphous insulators on silicon, germanium and other cubic channels", "design": {"channel": "Si", "host": "Si", "guest": "Ga", "share": 0.1, "nitrogen": 0.2}, "what": "one cell of amorphous Si₀.₉Ga₀.₁O₁.₄₂N₀.₃₅", "formula": "Ga4N16O60Si39", "method": "Quenched from the melt with the learned potential PET-MAD, which also gave the vibrations, and relaxed with its cell in r²SCAN (our DFT code). The gap with vibrations is from one snapshot, so its difference from the gap at rest is noisy. A gap is at Γ. It passes over one filled level for every 20 anions, and up to as many empty ones that are spread over fewer than ten atoms. The optical permittivity is from r²SCAN in VASP.", "check_against_measurements": {"summary": "This method failed its check, against internal photoemission from one group on 12 channels and photoemission from seven groups on silicon. Between channels, a change in the insulator's conduction edge over the channel's valence edge was 0.68 eV off (root mean square), where 0.5 was allowed and predicting no change gives 0.70. A change of insulator was 0.69 eV off for electrons, against 0.64, and 0.87 for holes, against 0.92. Without silica, both were about twice as far off as predicting no change. Against internal photoemission, the conduction edges of insulators other than silica lay 0.5 eV too low on silicon, on average, and 0.5 eV too high on germanium. Barriers for holes were 0.7 eV too high on average, and Al₂O₃'s and HfO₂'s on silicon 0.9 to 2.3 eV too high. Nine of the alloy channels weren't compared, SiGe among them. The channel's gap, which the barrier for electrons subtracts, is unchecked, as are the density, the permittivity and the bonds.", "properties": {}}, "caveats": ["By our own rule, a cell is partly crystallised if its cations' strongest Bragg peak is over half a perfect crystal's. Glassy ones have 0.15 to 0.4 of it, and some lie between.", "The hybrid's gaps of these glasses can miss those of real films by about 2 eV either way. Silica's is 9.9 eV against a measured 8.9 (Afanas'ev and Stesmans, 2000)."], "quench_ps": 13.8, "partly_crystallised": false, "density_g_cm3": 2.399, "optical_permittivity_zz": 2.417, "gap_ev": {"r2scan": 4.918, "hse06": 5.829, "dielectric_dependent_pbe0": 8.177, "dielectric_dependent_pbe0_with_vibrations": 8.03}, "cations": {"Ga": {"anions_around": 3.5, "median_bond_angstrom": 1.84}, "Si": {"anions_around": 3.974, "median_bond_angstrom": 1.634}}, "largest_force_left_ev_angstrom": 0.033, "structure_from_learned_potential": {"lattice_angstrom": [[12.12, 0.0, 0.0], [0.0, 12.12, 0.0], [0.0, 0.0, 12.12]], "sites_fractional": [["N", 0.9778, 0.2627, 0.1469], ["O", 0.1824, 0.3699, 0.818], ["N", 0.8663, 0.8731, 0.0382], ["O", 0.6206, 0.4363, 0.1058], ["N", 0.1454, 0.4508, 0.3771], ["O", 0.4552, 0.1693, 0.5913], ["O", 0.6408, 0.7574, 0.6742], ["Si", 0.0753, 0.2908, 0.814], ["O", 0.6525, 0.5169, 0.3001], ["O", 0.7938, 0.6884, 0.3572], ["O", 0.1117, 0.1623, 0.8116], ["N", 0.8263, 0.6703, 0.584], ["O", 0.0114, 0.693, 0.7349], ["N", 0.5482, 0.7385, 0.0243], ["Si", 0.8823, 0.7087, 0.7113], ["O", 0.1985, 0.6582, 0.3279], ["Si", 0.7139, 0.5096, 0.0459], ["Si", 0.5139, 0.8111, 0.9027], ["O", 0.3155, 0.4964, 0.2289], ["O", 0.4126, 0.6757, 0.1852], ["N", 0.1119, 0.8789, 0.3285], ["Si", 0.4037, 0.2648, 0.3005], ["Si", 0.3738, 0.1693, 0.698], ["Si", 0.2926, 0.3999, 0.7524], ["Si", 0.0182, 0.1846, 0.2552], ["O", 0.0093, 0.5821, 0.1043], ["Si", 0.5136, 0.7611, 0.1601], ["O", 0.1264, 0.2739, 0.5152], ["O", 0.5546, 0.0123, 0.484], ["Si", 0.1205, 0.9586, 0.208], ["Si", 0.115, 0.5389, 0.0327], ["Si", 0.9959, 0.8927, 0.9975], ["O", 0.1342, 0.9498, 0.5422], ["O", 0.4224, 0.0994, 0.8024], ["Si", 0.4488, 0.0931, 0.4801], ["O", 0.3427, 0.2288, 0.1864], ["Ga", 0.2819, 0.8631, 0.8117], ["O", 0.1448, 0.5831, 0.553], ["O", 0.3692, 0.2923, 0.7486], ["N", 0.7709, 0.6098, 0.1327], ["Si", 0.681, 0.9934, 0.5206], ["O", 0.6863, 0.9741, 0.6557], ["Si", 0.6833, 0.6562, 0.596], ["N", 0.617, 0.7386, 0.2515], ["O", 0.8311, 0.8307, 0.7443], ["Ga", 0.6368, 0.7762, 0.3968], ["O", 0.8359, 0.4563, 0.0247], ["O", 0.961, 0.0203, 0.4435], ["N", 0.6405, 0.5483, 0.9249], ["Si", 0.3744, 0.0342, 0.9076], ["Si", 0.2532, 0.5353, 0.3409], ["O", 0.336, 0.0215, 0.4849], ["Si", 0.1785, 0.3134, 0.397], ["Ga", 0.7554, 0.8638, 0.955], ["O", 0.1341, 0.4088, 0.0567], ["O", 0.3351, 0.5496, 0.4469], ["N", 0.2331, 0.7174, 0.8194], ["O", 0.2585, 0.1129, 0.6565], ["Si", 0.3446, 0.6381, 0.7806], ["O", 0.0356, 0.0572, 0.2262], ["O", 0.2281, 0.6027, 0.0667], ["Si", 0.2829, 0.1352, 0.1115], ["Si", 0.1291, 0.0901, 0.9218], ["O", 0.4983, 0.3556, 0.2738], ["O", 0.3002, 0.9028, 0.6703], ["O", 0.3457, 0.6387, 0.6454], ["O", 0.7076, 0.3041, 0.2526], ["Si", 0.0956, 0.6957, 0.8447], ["Si", 0.6992, 0.8645, 0.729], ["O", 0.463, 0.8873, 0.1691], ["O", 0.9597, 0.8116, 0.4771], ["O", 0.7599, 0.0919, 0.4813], ["O", 0.2763, 0.4345, 0.6248], ["O", 0.2368, 0.0082, 0.8892], ["Si", 0.2528, 0.9948, 0.5876], ["O", 0.0855, 0.5769, 0.9067], ["Si", 0.3381, 0.9036, 0.2146], ["O", 0.9786, 0.426, 0.5261], ["Si", 0.8859, 0.1313, 0.4534], ["O", 0.3806, 0.1018, 0.021], ["O", 0.8182, 0.6266, 0.8054], ["Si", 0.0687, 0.2891, 0.0476], ["O", 0.343, 0.5075, 0.8156], ["O", 0.8911, 0.4615, 0.2458], ["O", 0.6114, 0.6573, 0.4875], ["Si", 0.2765, 0.555, 0.5669], ["O", 0.0073, 0.3023, 0.9275], ["Si", 0.217, 0.7865, 0.3068], ["O", 0.0238, 0.0113, 0.9361], ["N", 0.4099, 0.9, 0.8995], ["Si", 0.5133, 0.6151, 0.9579], ["N", 0.9112, 0.2076, 0.3418], ["Si", 0.0085, 0.3041, 0.5746], ["O", 0.1371, 0.2278, 0.3043], ["O", 0.457, 0.1596, 0.3646], ["N", 0.4665, 0.6843, 0.8421], ["N", 0.1662, 0.1759, 0.0335], ["O", 0.9212, 0.2057, 0.5599], ["O", 0.3335, 0.8509, 0.343], ["O", 0.3124, 0.312, 0.3876], ["Si", 0.8915, 0.5281, 0.1328], ["Si", 0.0593, 0.5165, 0.4695], ["Si", 0.0425, 0.9161, 0.4476], ["Si", 0.7118, 0.6312, 0.2583], ["O", 0.7159, 0.8778, 0.4645], ["Ga", 0.8561, 0.3137, 0.2427], ["O", 0.0092, 0.3239, 0.7058], ["N", 0.641, 0.8644, 0.859], ["Si", 0.6195, 0.3999, 0.2383], ["O", 0.2466, 0.8088, 0.1751], ["O", 0.0491, 0.7987, 0.9143], ["O", 0.074, 0.8919, 0.1041], ["Si", 0.8903, 0.6985, 0.4565], ["Si", 0.3447, 0.5773, 0.1257], ["O", 0.6545, 0.5499, 0.6843], ["N", 0.2562, 0.0162, 0.1869], ["Si", 0.6987, 0.5746, 0.805], ["O", 0.9785, 0.6079, 0.4186], ["O", 0.4308, 0.5374, 0.0283]]}, "structure_after_r2scan": {"lattice_angstrom": [[11.865, -0.388, -0.078], [-0.388, 12.19, -0.016], [-0.078, -0.016, 12.256]], "sites_fractional": [["N", 0.9776, 0.2545, 0.1387], ["O", 0.1898, 0.3523, 0.8092], ["N", 0.8659, 0.8382, 0.0388], ["O", 0.6138, 0.4372, 0.1074], ["N", 0.1423, 0.4517, 0.3805], ["O", 0.4641, 0.1724, 0.5973], ["O", 0.6373, 0.7619, 0.6699], ["Si", 0.0761, 0.2729, 0.8097], ["O", 0.659, 0.5189, 0.2998], ["O", 0.797, 0.6888, 0.3605], ["O", 0.104, 0.1451, 0.8142], ["N", 0.8192, 0.6688, 0.5865], ["O", 0.0106, 0.6974, 0.7342], ["N", 0.5599, 0.7547, 0.0231], ["Si", 0.8801, 0.7149, 0.7099], ["O", 0.1976, 0.6649, 0.3403], ["Si", 0.7098, 0.5111, 0.0458], ["Si", 0.5179, 0.8218, 0.9], ["O", 0.3092, 0.5099, 0.2314], ["O", 0.4141, 0.6891, 0.1818], ["N", 0.1141, 0.8826, 0.3339], ["Si", 0.4032, 0.2669, 0.3074], ["Si", 0.3831, 0.1786, 0.7028], ["Si", 0.3013, 0.3995, 0.7495], ["Si", 0.0162, 0.1792, 0.247], ["O", 0.0142, 0.5807, 0.0954], ["Si", 0.5231, 0.7725, 0.1582], ["O", 0.1277, 0.272, 0.513], ["O", 0.5405, 0.0092, 0.4894], ["Si", 0.1221, 0.9568, 0.2106], ["Si", 0.1157, 0.5364, 0.0233], ["Si", 0.997, 0.8744, 0.003], ["O", 0.1184, 0.9672, 0.547], ["O", 0.4259, 0.1106, 0.8082], ["Si", 0.4458, 0.0977, 0.4862], ["O", 0.3448, 0.2297, 0.1911], ["Ga", 0.2817, 0.8659, 0.8111], ["O", 0.1477, 0.5752, 0.5598], ["O", 0.3884, 0.3038, 0.7478], ["N", 0.7775, 0.6075, 0.1342], ["Si", 0.6703, 0.9893, 0.5169], ["O", 0.6907, 0.9773, 0.6497], ["Si", 0.6722, 0.6569, 0.5983], ["N", 0.6248, 0.7386, 0.2479], ["O", 0.8375, 0.838, 0.7354], ["Ga", 0.6292, 0.7635, 0.396], ["O", 0.829, 0.4563, 0.0213], ["O", 0.9473, 0.0093, 0.4273], ["N", 0.636, 0.5555, 0.9295], ["Si", 0.3791, 0.0397, 0.9106], ["Si", 0.251, 0.544, 0.3447], ["O", 0.3228, 0.033, 0.4904], ["Si", 0.1769, 0.3164, 0.3961], ["Ga", 0.7514, 0.8493, 0.9578], ["O", 0.1351, 0.4084, 0.0478], ["O", 0.3386, 0.5571, 0.4485], ["N", 0.2354, 0.7174, 0.8158], ["O", 0.2591, 0.1261, 0.6632], ["Si", 0.3456, 0.6411, 0.7811], ["O", 0.0394, 0.0542, 0.2202], ["O", 0.2311, 0.6066, 0.0586], ["Si", 0.2879, 0.1351, 0.1114], ["Si", 0.1284, 0.0807, 0.9258], ["O", 0.4995, 0.3612, 0.2816], ["O", 0.2852, 0.9151, 0.674], ["O", 0.3529, 0.6421, 0.6478], ["O", 0.7062, 0.3066, 0.2462], ["Si", 0.096, 0.6919, 0.843], ["Si", 0.7041, 0.87, 0.7237], ["O", 0.4724, 0.8953, 0.171], ["O", 0.9639, 0.8059, 0.483], ["O", 0.7479, 0.087, 0.4648], ["O", 0.2859, 0.4342, 0.6232], ["O", 0.2382, 0.0065, 0.8947], ["Si", 0.2421, 0.0085, 0.5949], ["O", 0.0837, 0.5697, 0.8979], ["Si", 0.3449, 0.9068, 0.2157], ["O", 0.9761, 0.4126, 0.5297], ["Si", 0.8791, 0.1207, 0.4389], ["O", 0.3881, 0.1069, 0.0236], ["O", 0.8122, 0.638, 0.806], ["Si", 0.0714, 0.2834, 0.0415], ["O", 0.3412, 0.5113, 0.8162], ["O", 0.9015, 0.4554, 0.237], ["O", 0.6004, 0.649, 0.4889], ["Si", 0.2828, 0.5549, 0.5687], ["O", 0.0093, 0.2892, 0.9214], ["Si", 0.2186, 0.7928, 0.3144], ["O", 0.022, 0.9959, 0.9454], ["N", 0.4149, 0.9082, 0.8975], ["Si", 0.5158, 0.6267, 0.9615], ["N", 0.9053, 0.1969, 0.3286], ["Si", 0.0079, 0.2917, 0.5718], ["O", 0.1344, 0.2312, 0.3019], ["O", 0.4558, 0.166, 0.3733], ["N", 0.4684, 0.6919, 0.847], ["N", 0.1702, 0.1734, 0.0319], ["O", 0.9197, 0.1901, 0.5475], ["O", 0.3418, 0.8612, 0.3453], ["O", 0.3132, 0.3175, 0.3892], ["Si", 0.8934, 0.5257, 0.1288], ["Si", 0.0567, 0.5095, 0.4756], ["Si", 0.0374, 0.9182, 0.4469], ["Si", 0.7184, 0.6347, 0.2557], ["O", 0.6996, 0.8742, 0.4646], ["Ga", 0.8579, 0.3077, 0.2337], ["O", 0.0073, 0.3006, 0.7025], ["N", 0.6477, 0.8731, 0.8522], ["Si", 0.622, 0.4022, 0.2379], ["O", 0.2467, 0.8082, 0.1833], ["O", 0.0584, 0.7896, 0.9205], ["O", 0.0727, 0.8812, 0.1123], ["Si", 0.8895, 0.6916, 0.4631], ["Si", 0.344, 0.586, 0.1268], ["O", 0.6386, 0.5552, 0.6898], ["N", 0.2621, 0.0146, 0.1846], ["Si", 0.6895, 0.5809, 0.8079], ["O", 0.9731, 0.5986, 0.4324], ["O", 0.4337, 0.5477, 0.0351]]}, "run_times": ["r²SCAN and HSE06 on the channel's crystal in our DFT code (8 atoms): 26 s on 16 vCPUs (Intel Xeon).", "melt, quench and vibrations of the glass with PET-MAD, 6 runs (119 atoms): 2,761 to 3,071 s each on 4 vCPUs (AMD EPYC).", "r²SCAN relaxation of the glass in our DFT code, 5 runs (119 atoms): 201 to 391 s each on 16 vCPUs (Intel Xeon).", "levels of the glass in our DFT code, once with HSE06 and twice with dielectric-dependent PBE0, 5 runs (119 atoms): 186 to 902 s each on 16 vCPUs (AMD EPYC, Intel Xeon).", "r²SCAN relaxation of the glass in our DFT code, with no result: 1,004 s on 16 vCPUs (Intel Xeon).", "melt and quench of the insulator on the channel with PET-MAD, 10 runs (241 atoms): 746 to 1,467 s each on 16 vCPUs (AMD EPYC, Intel Xeon).", "r²SCAN relaxation of the stack in our DFT code, 10 runs (241 atoms): 98 to 322 s each on 16 vCPUs (AMD EPYC, Intel Xeon)."]}